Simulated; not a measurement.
{"formula": "Sr2GeO4", "space_group": "Pna2_1", "property": "point defect", "of": {"defect": "C on O's site", "site": ["O", "4a", 0.1364, 0.3313, 0.6134]}, "method": {"name": "r²SCAN supercell at one k-point, searched from several starting structures in PBEsol, corrected for its size, and set against HSE06's band edges", "program": "VASP 6.6.1, with our DFT code for the band edges and the permittivity, and pydefect 0.10.1 for the correction", "known_error": "Twenty-four acceptors' levels were 0.26 eV from measured ones on average, and mostly too deep; formation energies were 0.5 eV off for Schottky and Frenkel pairs, nearly all in halides, and a like calculation of neutral oxygen vacancies was 0.8 eV off."}, "notes": ["The remaining notes are on the crystal's structure and ground state.", "The gap in r²SCAN is typically 20 to 30% too narrow, by our tests."], "caution": "Some of these results are doubtful; see the notes after them.", "values": {"host_band_gap_eV": 5.47, "stable_charges": null, "transition_levels": [{"charges": "+4/+3", "above_valence_band_eV": 2.3, "below_conduction_band_eV": 3.17}, {"charges": "+3/+2", "above_valence_band_eV": null, "below_conduction_band_eV": null}, {"charges": "+2/+1", "above_valence_band_eV": null, "below_conduction_band_eV": null}, {"charges": "+1/0", "above_valence_band_eV": null, "below_conduction_band_eV": null}, {"charges": "0/-1", "above_valence_band_eV": null, "below_conduction_band_eV": null}, {"charges": "-1/-2", "above_valence_band_eV": 4.03, "below_conduction_band_eV": 1.45}], "formation_energy_with_fermi_level_at_valence_band_top_eV": {"+4": -6.24, "+3": -3.94, "+2": null, "+1": 0.93, "0": null, "-1": 7.81, "-2": 11.84}, "formation_energy_with_fermi_level_in_mid_gap_eV": null, "growth_for_these_energies": {"favours_the_defect": "most", "chemical_potentials_from_elements_at_0_K_eV": {"C": 0.0, "O": -3.66}, "in_equilibrium_with": ["elemental C", "elemental Ge", "solid SrO from the Materials Project"]}, "unpaired_electrons": {"+4": 0, "+3": 1, "+2": 0, "+1": 1, "0": 0, "-1": 1, "-2": 0}, "capture_of_a_carrier": {"charge_before": 4, "captures": "electron", "zero_phonon_line_eV": 3.17, "relaxation_energy_eV": 1.51, "mean_phonon_energy_meV": 105, "huang_rhys_factor": null, "classical_barrier_to_nonradiative_capture_eV": 0.46, "emission_peak_if_radiative_eV": 1.67, "emission_width_at_300_K_eV": 0.95}}, "structure": {"cell": {"a": 14.306, "b": 5.877, "c": 9.936}, "sites": [["Sr", "4a", 0.0442, 0.2237, 0], ["Sr", "4a", 0.1209, 0.203, 0.3672], ["Sr", "4a", 0.1286, 0.728, 0.7721], ["Sr", "4a", 0.2035, 0.7088, 0.142], ["Ge", "4a", 0.0207, 0.2723, 0.6536], ["Ge", "4a", 0.2355, 0.7188, 0.486], ["O", "4a", 0.005, 0.0458, 0.7651], ["O", "4a", 0.0301, 0.4782, 0.2221], ["O", "4a", 0.0433, 0.7865, 0.0051], ["O", "4a", 0.1232, 0.82, 0.5186], ["O", "4a", 0.1364, 0.3313, 0.6134], ["O", "4a", 0.2025, 0.1444, 0.135], ["O", "4a", 0.2038, 0.4652, 0.9305], ["O", "4a", 0.2478, 0.5074, 0.3624]], "relaxed_in": "r²SCAN", "starting_structure": "a calculated one from the Materials Project"}, "ground_state": {"method": "r²SCAN", "program": "our DFT code", "energy_above_hull_meV_per_atom": 0, "magnetic_order": "none"}, "notes_on_the_results": {"notes": ["Charges from +4 to −2 were calculated, in a supercell of 112 atoms whose images lie 11.5 Å apart. There, at one mean-value k-point, away from Γ, VASP relaxed 22 defect structures with PBEsol, and then, with r²SCAN, the best at each charge that the defect held. A relaxation stops, often at its first step in the second functional, once it is predicted to gain under 4 meV more in the first or 8 meV in the second, and that gain is counted. One that runs out of steps may have up to 50 meV left. The size correction (after Kumagai and Oba) uses a static permittivity of 12.1 to 13.5 by axis. Of three sites it is on the one that is lowest at a charge of −2, by 0.55 and 0.59 eV in PBEsol. Its other charges were started only there, and on another site its levels may differ. Of the eight sites that O has, only three were calculated.", "Aligned by the mean electrostatic potential, HSE06's valence-band top lies 0.80 eV below r²SCAN's, and its conduction-band bottom 0.21 eV above r²SCAN's, whose gap is 4.46 eV with the supercell's settings. Unless it is said below, a deep level stays put while those edges move, so its depth changes by that edge's shift.", "At a charge of −2, it has 2 Ge at 1.83 to 2.01 Å and 2 Sr at 2.54 to 2.59 Å, where O had 1 Ge at 1.74 Å and 2 Sr at 2.42 to 2.57 Å, and lies 0.5 Å off the site. At a charge of −1, with one unpaired electron and 69% of the atoms' spin on one C, it has 2 Ge at 1.88 to 2.13 Å and 3 Sr at 2.63 to 2.77 Å, where O had 1 Ge at 1.74 Å and 3 Sr at 2.42 to 2.82 Å, and lies 0.5 Å off the site. At a charge of +1, with one unpaired electron and 68% of the atoms' spin on one C, it has 1 O at 1.48 Å and 1 Sr at 2.68 Å, where O had 1 Ge at 1.74 Å and 2 Sr at 2.42 to 2.57 Å (of which 1 Sr is now 2.70 Å away and 1 Ge is now 1.95 Å away), and lies 0.4 Å off the site, and one O atom has moved 1.2 Å towards the defect's site. At a charge of +3, with one unpaired electron and 74% of the atoms' spin on one C and one O, it has 2 O at 1.30 to 1.50 Å, where O had 1 Ge at 1.74 Å and 2 Sr at 2.42 to 2.57 Å (of which 2 Sr are now 2.68 to 3.91 Å away and 1 Ge is now 2.08 Å away), and lies 1.2 Å off the site, and 2 O atoms have moved 0.9 to 1.1 Å towards the defect's site. At a charge of +4, it has 2 O at 1.23 to 1.37 Å, where O had 1 Ge at 1.74 Å and 2 Sr at 2.42 to 2.57 Å (of which 2 Sr are now 2.90 to 3.94 Å away and 1 Ge is now 2.12 Å away), and lies 1.2 Å off the site, and 2 O atoms have moved 1.0 to 1.2 Å towards the defect's site.", "At a charge of +2 it or the atoms near it can rearrange, but the best such structure that was found misses being stable by 0.72 eV where it comes nearest: it has 2 O at 1.44 to 1.59 Å and 1 Sr at 2.55 Å, where O had 1 Ge at 1.74 Å and 2 Sr at 2.42 to 2.57 Å (of which 1 Sr is now 3.81 Å away and 1 Ge is now 2.05 Å away), and lies 1.2 Å off the site, and 2 O atoms have moved 0.9 to 1.0 Å towards the defect's site.", "At a charge of +4 the defect can capture an electron from the conduction-band bottom, which frees 3.17 eV. The atoms then move, by 4.2 amu^½ Å in mass-weighted distance, and give 1.51 eV to phonons, so the emission peaks at 1.67 eV. Of that relaxation, 0.40 eV is the correction for the cell's size, mostly for the ions' polarisation beyond it. The motion and its forces are only those within the cell. By the forces that set off that motion, the phonons' mean energy is 105 meV, and so the Huang–Rhys factor is 14. That makes the band 0.93 eV wide at half its height in the cold, and 0.95 eV at 300 K. The two states' parabolas cross 0.46 eV up, which is the classical barrier to capture without light. Any error in HSE06's gap passes into these energies. Stiff modes rule the phonons' mean energy, and far softer ones the atoms' motion, so that Huang–Rhys factor can't be trusted. The electron is taken from its band's edge, though by this method it first traps itself in this crystal, by 0.57 eV, which would lower the zero-phonon line by as much. In our tests in GaN, this method's emission peaks were 0.15 to 0.9 eV too low.", "The closed shell at a charge of +2 came out unstable beside a stable open one, from whose structure it wasn't started. So a lower form or spin of it may have been missed, and its energy and levels aren't settled. The closed shell at a charge of 0 came out unstable beside a stable open one, from whose structure it wasn't started. So a lower form or spin of it may have been missed, and its energy and levels aren't settled. That charge may be the lowest in mid-gap, so the energy there isn't settled.", "These numbers aren't settled, and are only for information. The charges that came out stable are +4, +3, +1, −1 and −2. With the Fermi level at the valence-band top, the formation energy came out at −0.78 eV at a charge of +2 and 4.50 eV at 0. Counted from the valence-band top, the runs put the level (+3/+1) at 2.44 eV and the level (+1/−1) at 3.44 eV. In mid-gap the formation energy came out at 3.67 eV.", "O₂ is taken as no richer than at 1000 K and 1 bar, and all else is at 0 K. With the Fermi level less than 1.56 eV above the valence-band top its energy is below zero, so it would form until it had pushed the Fermi level back.", "The size correction reaches 1.8 eV, so the energy at a charge of +4 is less sure. Its structure at a charge of 0 isn't described here, and may differ by bonds that are broken or made. No charge more positive than +4 was calculated, though it may reach one, so a level may be missing, and the formation energy too high. Only the nearest neighbours are listed, so longer bonds may be left out. HSE06 often makes so wide a gap too narrow, by a few tenths of an eV or, in the widest, by over 2 eV, so levels may lie further from one edge or both than is given, and one just inside the true gap may be missed. The edges' error also passes into the formation energies of charged states, and of those with a shallow or localised carrier."]}, "run_times": {"this_property": ["Our DFT code, r²SCAN single point (56 atoms, 12 k-points): 36 s on 4 vCPUs (AMD EPYC).", "Our DFT code, HSE06 single point (56 atoms, 8 k-points): 2.8 min on 32 vCPUs (AMD EPYC).", "Our DFT code, r²SCAN single point with band energies (56 atoms, 30 k-points, bands at 4 k-points): 22 s on 16 vCPUs (AMD EPYC).", "Our DFT code, r²SCAN DFPT Γ-point phonons, permittivity and Born charges with their ground state (56 atoms, 12 k-points, further k-points of its own for the field's response): 6.8 min on 16 vCPUs (AMD EPYC).", "pydefect, finite-size charge corrections, 27 runs: 2 to 3 s each on 4 vCPUs, summing to 58 s.", "Its runs, timed or not, include those on the perfect crystal, and any on an element, but not those behind its hull of competing phases."]}}